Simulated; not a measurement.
{"formula": "CuMg2GaSe4", "space_group": "I-42m", "property": "point defect", "of": {"defect": "Mg vacancy"}, "method": {"name": "HSE06 supercell at one k-point, with the atoms held where r²SCAN left them after a search in PBEsol, and corrected for its size", "program": "VASP 6.6.1, with our DFT code for the band gap and the permittivities, and pydefect 0.10.1 for the correction"}, "notes": ["Charges from +4 to −2 were calculated, in a supercell of 48 atoms whose images lie 10.8 Å apart. There, at one mean-value k-point, away from Γ, VASP relaxed 26 defect structures with PBEsol, and then, with r²SCAN, the best at each charge that the defect held. A relaxation stops, often at its first step in the second functional, once it is predicted to gain under 4 meV more in the first or 8 meV in the second, and that gain is counted. One that runs out of steps may have up to 50 meV left. The size correction (after Kumagai and Oba) uses a static permittivity of 8.4 to 8.6 by axis.", "The remaining notes are on the crystal's structure and ground state.", "r²SCAN puts Cu's and Ag's filled d levels too high, so such a compound's gap is typically 0.6 to 1.1 eV too narrow, and can close."], "caution": "Some of these results are doubtful; see the notes after them.", "values": {"host_band_gap_eV": 2.21, "stable_charges": [2, 0, -1, -2], "further_charges_may_be_stable": true, "transition_levels": [{"charges": "+2/0", "above_valence_band_eV": 0.02, "below_conduction_band_eV": 2.19}, {"charges": "0/-1", "above_valence_band_eV": 0.48, "below_conduction_band_eV": 1.74}, {"charges": "-1/-2", "above_valence_band_eV": null, "below_conduction_band_eV": null}]}, "structure": {"cell": {"a": 5.779, "c": 11.509}, "sites": [["Cu", "2a", 0, 0, 0], ["Mg", "4d", 0, 0.5, 0.25], ["Ga", "2b", 0, 0, 0.5], ["Se", "8i", 0.2481, 0.2481, 0.3837]], "relaxed_in": "r²SCAN", "starting_structure": "a calculated one, made by putting other elements into a structure from the Materials Project or the Crystallography Open Database and relaxing it with the learned potential PET-OMat"}, "ground_state": {"method": "r²SCAN", "program": "our DFT code", "energy_above_hull_meV_per_atom": 30, "magnetic_order": "none"}, "notes_on_the_results": {"notes": ["VASP then ran HSE06 on seven of the defect's structures and on the perfect cell, with the atoms held. Those are the states that were stable in r²SCAN or might become so, and the hybrid hasn't tested any other charge. The valence-band top is the perfect cell's highest level, moved by r²SCAN's step from its k-point to the true top, and the gap of 2.2 eV is HSE06's by our DFT code.", "A hybrid can put a charge's structures and spins in another order than r²SCAN does, and tends to favour bonds between anions. So any other one that r²SCAN had relaxed was to be repeated too, if by r²SCAN's differences of energy it would come within 0.2 eV of being stable in HSE06, within 0.5 eV at a charge that HSE06 hadn't yet run, or within 0.8 eV where it has more such bonds than r²SCAN's choice. None came so near.", "As the Fermi level rises through the gap, the defect's charge goes from +2 to 0, then −1, then −2. (+2/0) lies 0.02 eV above the valence-band top and 2.19 eV below the conduction-band bottom. (0/−1) lies 0.48 eV above the valence-band top and 1.74 eV below the conduction-band bottom.", "At a charge of −2, its 4 nearest Se (at first 2.56 Å away) move about 0.15 Å inwards. At a charge of −1, with one unpaired electron and 59% of the atoms' spin on one Cu and one Se, its 4 nearest Se (at first 2.56 Å away) move by up to 0.2 Å inwards. At a charge of 0, with two unpaired electrons and 71% of the atoms' spin on four Cu and three Se, its 4 nearest Se (at first 2.56 Å away) move about 0.1 Å inwards. At a charge of +2, one Se atom nearby moves 3.1 Å, into the empty site, and then has 3 Se at 2.53 to 2.67 Å.", "At a charge of 0 or above, the vacancy's holes can bond the anions around it in many ways. So further starting structures brought those anions together, or moved one towards the empty site. The most promising new structures, if any, were also relaxed in r²SCAN, and count where it finds them clearly lower. A still lower one isn't ruled out. That near the valence-band top, and at so high a charge, (+2/0) may not lie in the gap at all, given the error of the correction for the cell's size.", "Each charge's spin was chosen at a k-point that splits degenerate levels, and in PBEsol unless another came close there, so a higher one may be the true one. At a charge of +2 it has in effect become Se on Mg's site beside a vacancy of Se. No barrier to that change was calculated, so a plain vacancy may persist, with other levels. Only the nearest neighbours are listed, so longer bonds may be left out.", "The study in r²SCAN has these doubts, which the hybrid hasn't tested. With the Fermi level at the conduction-band bottom, Cu on Mg's site and a distant vacancy of Cu together may cost less, so there this vacancy may turn into such a pair.", "Separate calculations, on this crystal or similar ones, suggest that, at a charge of +1, 0, −1 or −2, the vacancy may have a lower structure than this search found, in which an atom of another element has left its own site for the empty one. So the values that this is estimated to change most aren't given, and others may be off by some tenths of an eV. The other values and notes are for the structures that were found, which may persist behind a barrier that wasn't calculated."], "on_the_method": {"known_error": "This sort of defect wasn't checked systematically, but donors' levels deeper than 0.1 eV were 0.3 eV from measured ones on average, and anion vacancies' 0.5 eV."}}, "run_times": {"this_property": ["Our DFT code, r²SCAN single point (8 atoms, 75 k-points): 12 s on 4 vCPUs (Intel Xeon Platinum 8488C).", "Our DFT code, HSE06 single point with band energies (8 atoms, 75 k-points, bands at 2 k-points): 62 s on 16 vCPUs (AMD EPYC).", "Our DFT code, r²SCAN single point with band energies (8 atoms, 5×5×5 k-mesh, bands at 4 k-points): 7 s on 4 vCPUs (Intel Xeon 6975P-C).", "Our DFT code, r²SCAN DFPT Γ-point phonons, permittivity and Born charges with their ground state (8 atoms, 147 k-points, further k-points of its own for the field's response): 2.2 min on 4 vCPUs (Intel Xeon 6975P-C).", "pydefect, finite-size charge corrections, 36 runs: 2 to 3 s each on 4 vCPUs (AMD EPYC), summing to 79 s.", "Its runs, timed or not, include those on the perfect crystal, and the semilocal search for the defect's structures."]}}